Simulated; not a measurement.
{"material": "amorphous Al₀.₆Ti₀.₄O₁.₇ on GaN", "family": "amorphous insulators on GaN and silicon carbide", "design": {"channel": "GaN", "host": "Al", "guest": "Ti", "share": 0.4, "nitrogen": 0}, "what": "one cell of amorphous Al₀.₆Ti₀.₄O₁.₇", "formula": "Al26Ti17O73", "method": "Quenched from the melt with the learned potential PET-MAD, which also gave the vibrations, and relaxed with its cell in r²SCAN (our DFT code). The gap with vibrations is from one snapshot, so its difference from the gap at rest is noisy. A gap is at Γ. It passes over one filled level for every 20 anions, and up to as many empty ones that are spread over fewer than ten atoms. The optical permittivity is from r²SCAN in VASP.", "check_against_measurements": {"summary": "Barriers for holes were compared with 18 photoemission values from three groups, mostly of simple oxides on GaN. A change of insulator within one group's values was 0.63 eV off, against 1.03 eV for predicting no change, but among the metal oxides alone it was hardly better than predicting no change. Barriers for electrons failed the same check (1.6 eV off, no better than no change), and oxynitrides, the interface's own dipole and the other properties are unchecked.", "properties": {"barrier for holes": {"bar": "missed, with an error in a change of 0.63 eV, where 0.5 was allowed and predicting no change gives 1.03", "least_change_taken_as_resolved": "0.65 eV"}}, "failed": {"barrier for electrons": "an error in a change of 1.63 eV, against a bar of 0.50 and 1.60 for predicting no change"}}, "known_limit": "Against 12 measured cases on GaN and SiC, ten of this method's conduction edges were within about 0.8 eV, as often high as low. MgO's was about 3 eV too low, and that of an oxide of Al and Ti 1.5 eV too high. So a change in the barrier for electrons between insulators was no better than predicting none.", "caveats": ["By our own rule, a cell is partly crystallised if its cations' strongest Bragg peak is over half a perfect crystal's. Glassy ones have 0.15 to 0.4 of it, and some lie between.", "The hybrid's gaps of these glasses can miss those of real films by about 2 eV either way. Silica's is 9.9 eV against a measured 8.9 (Afanas'ev and Stesmans, 2000), and MgO's barriers on GaN are 2.3 eV for holes and 0.1 for electrons, against a measured 1.2 and 2.8 (Supardan and colleagues, 2019)."], "quench_ps": 13.8, "partly_crystallised": false, "density_g_cm3": 3.142, "optical_permittivity_zz": 3.44, "gap_ev": {"r2scan": 3.526, "hse06": 4.796, "dielectric_dependent_pbe0": 5.985, "dielectric_dependent_pbe0_with_vibrations": 5.663}, "cations": {"Al": {"anions_around": 4.538, "median_bond_angstrom": 1.796}, "Ti": {"anions_around": 5.294, "median_bond_angstrom": 1.921}}, "largest_force_left_ev_angstrom": 0.032, "structure_from_learned_potential": {"lattice_angstrom": [[11.243, 0.0, 0.0], [0.0, 11.243, 0.0], [0.0, 0.0, 11.243]], "sites_fractional": [["O", 0.5299, 0.5895, 0.5142], ["O", 0.8996, 0.2922, 0.6001], ["O", 0.1677, 0.2805, 0.9002], ["O", 0.3493, 0.5523, 0.913], ["Al", 0.0374, 0.5983, 0.1132], ["O", 0.8334, 0.0635, 0.2294], ["O", 0.7883, 0.8405, 0.274], ["Al", 0.3015, 0.9886, 0.817], ["Ti", 0.5839, 0.0316, 0.522], ["Al", 0.366, 0.0905, 0.6078], ["O", 0.2984, 0.5703, 0.2257], ["Al", 0.7143, 0.918, 0.9069], ["Al", 0.0085, 0.5703, 0.8775], ["O", 0.3943, 0.7522, 0.6434], ["Al", 0.7813, 0.9084, 0.6385], ["O", 0.8094, 0.9294, 0.4754], ["Al", 0.7849, 0.6783, 0.7328], ["Ti", 0.1445, 0.3362, 0.0415], ["Al", 0.3888, 0.46, 0.7953], ["Al", 0.4999, 0.8494, 0.717], ["O", 0.8697, 0.3587, 0.3561], ["O", 0.3671, 0.3204, 0.7202], ["O", 0.7151, 0.3742, 0.2114], ["O", 0.7398, 0.569, 0.1273], ["Al", 0.2873, 0.7488, 0.1985], ["Ti", 0.8206, 0.4977, 0.2799], ["O", 0.3181, 0.5585, 0.6942], ["O", 0.7307, 0.5986, 0.8774], ["O", 0.1096, 0.4292, 0.3708], ["O", 0.0199, 0.299, 0.1568], ["O", 0.6084, 0.894, 0.6066], ["Al", 0.6992, 0.4507, 0.8044], ["O", 0.4141, 0.1799, 0.0986], ["Ti", 0.3793, 0.6204, 0.5483], ["Ti", 0.0496, 0.8067, 0.7715], ["O", 0.2366, 0.6314, 0.4501], ["Ti", 0.6783, 0.2878, 0.3502], ["Ti", 0.4174, 0.3108, 0.1806], ["O", 0.9481, 0.1151, 0.0161], ["O", 0.5922, 0.9784, 0.3579], ["O", 0.6965, 0.2931, 0.7377], ["O", 0.742, 0.0718, 0.6378], ["O", 0.2923, 0.3918, 0.0819], ["O", 0.0512, 0.9036, 0.9261], ["O", 0.0829, 0.176, 0.3365], ["Al", 0.3089, 0.0391, 0.1192], ["Ti", 0.9475, 0.0345, 0.8709], ["O", 0.9339, 0.6863, 0.7847], ["O", 0.5311, 0.2747, 0.2998], ["O", 0.9505, 0.4477, 0.8008], ["O", 0.2489, 0.8921, 0.1155], ["O", 0.2838, 0.1942, 0.5106], ["Ti", 0.0817, 0.6612, 0.5102], ["Al", 0.7507, 0.0011, 0.3461], ["O", 0.6461, 0.1481, 0.0557], ["O", 0.7317, 0.5379, 0.6693], ["Ti", 0.0225, 0.118, 0.1592], ["O", 0.5013, 0.4505, 0.1063], ["O", 0.7783, 0.0588, 0.8699], ["O", 0.7149, 0.1476, 0.4316], ["O", 0.934, 0.6505, 0.0078], ["Al", 0.8566, 0.924, 0.1586], ["Al", 0.5008, 0.0833, 0.9982], ["O", 0.8109, 0.8633, 0.0199], ["Al", 0.6557, 0.4405, 0.0841], ["O", 0.4232, 0.0012, 0.4879], ["O", 0.1359, 0.3308, 0.6564], ["O", 0.3393, 0.4421, 0.4961], ["O", 0.5381, 0.1886, 0.8705], ["O", 0.5143, 0.1716, 0.6101], ["O", 0.9587, 0.5487, 0.2345], ["O", 0.1318, 0.7163, 0.1391], ["O", 0.2973, 0.3135, 0.2963], ["O", 0.0119, 0.9396, 0.1644], ["Al", 0.1061, 0.8597, 0.07], ["Al", 0.2783, 0.3322, 0.5883], ["Al", 0.5261, 0.2723, 0.7356], ["Ti", 0.7668, 0.681, 0.0121], ["O", 0.4672, 0.9586, 0.1358], ["O", 0.7586, 0.5949, 0.403], ["Al", 0.9935, 0.4061, 0.6586], ["Ti", 0.301, 0.6974, 0.803], ["O", 0.3192, 0.0616, 0.2839], ["Al", 0.6726, 0.5282, 0.5242], ["O", 0.0847, 0.4887, 0.0105], ["Al", 0.1426, 0.2138, 0.7638], ["O", 0.1404, 0.6607, 0.8467], ["O", 0.5405, 0.4328, 0.7875], ["O", 0.3683, 0.8097, 0.3156], ["Al", 0.4316, 0.9507, 0.3244], ["Ti", 0.6964, 0.2023, 0.9233], ["O", 0.423, 0.984, 0.7199], ["Al", 0.3668, 0.5413, 0.0727], ["O", 0.8011, 0.7484, 0.589], ["O", 0.2443, 0.1029, 0.7221], ["O", 0.3869, 0.7027, 0.0799], ["O", 0.7137, 0.8198, 0.7843], ["O", 0.1717, 0.1303, 0.1069], ["O", 0.618, 0.7515, 0.0407], ["O", 0.2277, 0.8517, 0.7977], ["Ti", 0.2558, 0.477, 0.3552], ["O", 0.5685, 0.9546, 0.9308], ["O", 0.6724, 0.3702, 0.4926], ["O", 0.3484, 0.0309, 0.9564], ["Al", 0.0159, 0.318, 0.315], ["Ti", 0.7602, 0.227, 0.5958], ["Al", 0.2408, 0.1737, 0.3589], ["O", 0.7103, 0.3734, 0.9527], ["O", 0.0151, 0.5354, 0.5737], ["O", 0.0074, 0.142, 0.7791], ["Ti", 0.4831, 0.8287, 0.0249], ["O", 0.9251, 0.9167, 0.7327], ["O", 0.9797, 0.7344, 0.4044], ["O", 0.4431, 0.7789, 0.8563], ["O", 0.1023, 0.7725, 0.6203], ["Ti", 0.8279, 0.7661, 0.4222]]}, "structure_after_r2scan": {"lattice_angstrom": [[11.344, -0.017, -0.124], [-0.017, 11.092, -0.084], [-0.124, -0.084, 11.27]], "sites_fractional": [["O", 0.5289, 0.5914, 0.5142], ["O", 0.8976, 0.2905, 0.5996], ["O", 0.1736, 0.281, 0.8951], ["O", 0.3481, 0.5508, 0.9126], ["Al", 0.0369, 0.5946, 0.116], ["O", 0.8217, 0.0638, 0.2309], ["O", 0.7901, 0.8374, 0.2755], ["Al", 0.3033, 0.9894, 0.8154], ["Ti", 0.5822, 0.0279, 0.5223], ["Al", 0.366, 0.0895, 0.6064], ["O", 0.2957, 0.5668, 0.2224], ["Al", 0.7149, 0.922, 0.9102], ["Al", 0.0105, 0.5697, 0.8793], ["O", 0.3906, 0.7538, 0.6438], ["Al", 0.7794, 0.9089, 0.6405], ["O", 0.8045, 0.9297, 0.4779], ["Al", 0.7854, 0.681, 0.7355], ["Ti", 0.1483, 0.3325, 0.0382], ["Al", 0.3864, 0.4598, 0.7939], ["Al", 0.4987, 0.8487, 0.717], ["O", 0.8718, 0.3547, 0.3541], ["O", 0.366, 0.3191, 0.717], ["O", 0.7142, 0.3734, 0.212], ["O", 0.743, 0.5695, 0.1304], ["Al", 0.2851, 0.7496, 0.1962], ["Ti", 0.8225, 0.496, 0.2805], ["O", 0.3155, 0.5592, 0.6935], ["O", 0.7327, 0.6027, 0.8774], ["O", 0.1124, 0.425, 0.3753], ["O", 0.0241, 0.3, 0.1551], ["O", 0.605, 0.89, 0.6074], ["Al", 0.6932, 0.4563, 0.804], ["O", 0.4213, 0.1762, 0.1007], ["Ti", 0.379, 0.6207, 0.5478], ["Ti", 0.0498, 0.806, 0.7728], ["O", 0.235, 0.6314, 0.4504], ["Ti", 0.6799, 0.2861, 0.3502], ["Ti", 0.4186, 0.3116, 0.1823], ["O", 0.9546, 0.119, 0.0149], ["O", 0.5895, 0.9718, 0.36], ["O", 0.6944, 0.2972, 0.7376], ["O", 0.737, 0.0721, 0.6402], ["O", 0.296, 0.3876, 0.0778], ["O", 0.0482, 0.9028, 0.927], ["O", 0.0868, 0.1741, 0.3302], ["Al", 0.3156, 0.0369, 0.1184], ["Ti", 0.9481, 0.0363, 0.8694], ["O", 0.9346, 0.686, 0.787], ["O", 0.5315, 0.2781, 0.3019], ["O", 0.9576, 0.4445, 0.8001], ["O", 0.2445, 0.8938, 0.1131], ["O", 0.283, 0.1923, 0.5083], ["Ti", 0.0812, 0.6603, 0.5096], ["Al", 0.746, 0.9978, 0.3469], ["O", 0.6455, 0.1597, 0.0513], ["O", 0.7283, 0.5404, 0.6702], ["Ti", 0.0348, 0.1199, 0.1554], ["O", 0.5016, 0.4514, 0.1085], ["O", 0.7798, 0.0625, 0.8731], ["O", 0.7115, 0.1456, 0.4333], ["O", 0.9347, 0.6488, 0.01], ["Al", 0.856, 0.9258, 0.1634], ["Al", 0.5016, 0.0939, 0.9871], ["O", 0.8098, 0.8639, 0.0234], ["Al", 0.6542, 0.4421, 0.0867], ["O", 0.4227, 0.9975, 0.488], ["O", 0.1354, 0.3294, 0.6517], ["O", 0.3398, 0.4411, 0.4955], ["O", 0.5385, 0.1922, 0.8646], ["O", 0.5132, 0.1718, 0.6076], ["O", 0.9613, 0.5433, 0.2361], ["O", 0.1292, 0.7165, 0.1425], ["O", 0.2978, 0.3132, 0.2932], ["O", 0.0106, 0.9422, 0.1656], ["Al", 0.102, 0.8586, 0.0709], ["Al", 0.2762, 0.3325, 0.5856], ["Al", 0.5255, 0.2755, 0.7311], ["Ti", 0.7687, 0.6825, 0.0161], ["O", 0.4631, 0.9451, 0.1461], ["O", 0.758, 0.5931, 0.4041], ["Al", 0.9944, 0.4056, 0.6571], ["Ti", 0.3001, 0.6975, 0.8051], ["O", 0.3224, 0.0609, 0.2826], ["Al", 0.6714, 0.5308, 0.5234], ["O", 0.0877, 0.4876, 0.0118], ["Al", 0.1432, 0.2128, 0.759], ["O", 0.1407, 0.6608, 0.8478], ["O", 0.5371, 0.4374, 0.7846], ["O", 0.3613, 0.805, 0.32], ["Al", 0.4303, 0.9449, 0.3235], ["Ti", 0.6982, 0.2093, 0.9204], ["O", 0.4242, 0.9858, 0.7219], ["Al", 0.3661, 0.5399, 0.072], ["O", 0.8007, 0.7483, 0.5912], ["O", 0.2441, 0.1007, 0.7186], ["O", 0.3844, 0.7031, 0.0799], ["O", 0.7148, 0.8244, 0.7854], ["O", 0.1805, 0.1356, 0.102], ["O", 0.6183, 0.7463, 0.0418], ["O", 0.2273, 0.8526, 0.8005], ["Ti", 0.2549, 0.4787, 0.3549], ["O", 0.5717, 0.9572, 0.9408], ["O", 0.6742, 0.371, 0.4924], ["O", 0.3539, 0.0294, 0.956], ["Al", 0.0164, 0.3176, 0.3126], ["Ti", 0.7577, 0.2285, 0.5965], ["Al", 0.2437, 0.1732, 0.3558], ["O", 0.7076, 0.3807, 0.9524], ["O", 0.0128, 0.5347, 0.5716], ["O", 0.0092, 0.1426, 0.7784], ["Ti", 0.4855, 0.8274, 0.0274], ["O", 0.9244, 0.9173, 0.733], ["O", 0.9776, 0.7347, 0.4061], ["O", 0.4447, 0.7791, 0.8559], ["O", 0.102, 0.7722, 0.6218], ["Ti", 0.827, 0.7643, 0.4248]]}, "run_times": ["r²SCAN and HSE06 on the channel's crystal in our DFT code (4 atoms): 11 s on 16 vCPUs (Intel Xeon).", "melt, quench and vibrations of the glass with PET-MAD, 6 runs (116 atoms): 2,642 to 3,675 s each on 4 vCPUs (AMD EPYC).", "r²SCAN relaxation of the glass in our DFT code, 6 runs (116 atoms): 158 to 396 s each on 16 vCPUs (AMD EPYC, Intel Xeon).", "levels of the glass in our DFT code, once with HSE06 and twice with dielectric-dependent PBE0, 6 runs (116 atoms): 231 to 496 s each on 16 vCPUs (AMD EPYC, Intel Xeon).", "melt and quench of the insulator on the channel with PET-MAD, 10 runs (293 atoms): 660 to 1,867 s each on 16 vCPUs (AMD EPYC, Intel Xeon).", "r²SCAN relaxation of the stack in our DFT code, 10 runs (383 atoms): 359 to 759 s each on 16 vCPUs (AMD EPYC, Intel Xeon)."]}